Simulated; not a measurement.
{"material": "amorphous SiO₂/largely crystalline HfO₂ with an oxide layer of 75% B and 25% Pm", "family": "dipole layers between amorphous silica and largely crystalline hafnia", "design": {"dopant": "B", "codopant": "Pm", "share": 25}, "added_cations_1e14_per_cm2": {"B": 5.44, "Pm": 1.81}, "method": "Learned potentials made this structure. NEP89 quenched the two films, and PET-MAD relaxed them, and then, with every mass set to 25 u, melted the middle of the stack at 5000 K, held it at 3200 K for 4.5 ps, cooled it to 1400 K in 9 ps and then to 100 K, and relaxed it. r²SCAN in our DFT code at 500 eV (PAW, Γ point, dipole correction) then relaxed it for up to 12 steps, towards 0.12 eV/Å. Atoms tagged 0 stayed where the potentials put them, and those tagged 2 moved as one body. The undoped stacks' and crystalline oxides' values were calculated beforehand in our DFT code, with the same PAW files. A threshold shift is the vacuum step of a blank, which is the same stack with a layer of HfO₂, less this stack's. The learned potential is poor for open 4f shells, so it melted La in place of Pm, and only the DFT relaxation tells the two apart. There Pm is trivalent, with its 4f electrons held in the core, so their levels are left out of the gap.", "check_against_measurements": "This method missed its check: for six elements, differences between mean shifts were 0.32 V off, where 0.25 was allowed and predicting no change gives 0.44. That supports a large change's direction, and not its size. The other quantities are unchecked. No measured shift was compared for B. No measured shift was compared for Pm.", "limits": "There is no silicon channel, gate metal or fixed charge, and the layer was put at the interface by hand. The potentials have no explicit long-range electrostatics. PET-MAD's energies favour large dipoles more than r²SCAN's do, so it probably exaggerates differences between layers. The slab's free faces can set its gap. The melt's height is fixed by an assumed volume for each oxide, which the added thickness mostly repeats.", "note": "This is one small glass. Its step scatters from glass to glass by 0.6 to 1.2 V, depending on the layer, so only the mean of many is a prediction. A state's shares are as our DFT code divides it among the atoms, and another division would give other shares.", "caution": "Some of these results are doubtful; see the notes after them.", "zero_of_the_shifts": "The blank only adds HfO₂ to HfO₂, which should shift nothing, yet its vacuum step lies 0.26 ± 0.05 V from that of the stack with no layer, for an unknown cause. So the zero of these shifts is unsure by about that much, and those from the blank were mostly more negative than the measured ones.", "threshold_shift_of_all_cells_V": {"mean": -0.311, "standard_error": 0.077, "cells": 128, "mean_from_the_stack_with_no_layer": -0.047}, "r2SCAN": {"vacuum_step_hafnia_less_silica_eV": -1.988, "slab_gap_eV": 3.206, "highest_filled_state_shares": {"O": 0.96, "Si": 0.04, "Hf": 0.0, "B": 0.0, "Pm": 0.0}, "lowest_empty_state_shares": {"O": 0.39, "Si": 0.0, "Hf": 0.61, "B": 0.0, "Pm": 0.0}, "threshold_shift_V": 0.438, "largest_force_left_eV_per_angstrom": 0.11, "dopants": {"B": {"effective_coordination_number": 2.96, "oxygen_bond_angstrom": 1.37, "share_of_its_oxygens_on_Si": 0.31, "share_of_its_oxygens_on_Hf": 0.44}, "Pm": {"effective_coordination_number": 5.04, "oxygen_bond_angstrom": 2.396, "share_of_its_oxygens_on_Si": 0.45, "share_of_its_oxygens_on_Hf": 0.27}}, "Si_O_Si_bridges": 44, "oxygens_on_one_Si": 9, "O_O_bonds": 0}, "structure_from_the_learned_potentials": {"cell_angstrom": [10.5, 10.5, 29.0], "elements": "O O Si O O O O O O O Si O O O Si Si O O Si Si O O Si Si O O Si O Si Si O Si Si Si Si Si O Si Si O Si O Si O O O O O Si O O O O O O Si O O O O O O O Si O O Si O O O O O Hf O O Hf O O O O O Hf Hf Hf O Hf O O O O Hf O O O Hf O O Hf Hf O O O O O O O Hf O O O Hf Hf Hf O O O O O O O O Hf O O O Hf Hf Hf O Hf O Hf O O Hf O O O O Hf Hf Hf O O O O B B Pm O O O O O O O B B O O B B Pm O", "tags": "01011101001011010000100101111100011100000000010100001111011111011111100021121221221111222221221111221121121221112112212122112112122221121122122111111111111111111111", "positions_angstrom": [[8.918, 8.432, 8.599], [8.908, 7.162, 16.015], [9.775, 1.052, 7.365], [7.916, 10.173, 10.39], [9.382, 7.939, 11.234], [5.482, 0.626, 11.267], [4.837, 8.443, 8.197], [7.718, 3.422, 13.804], [6.283, 1.078, 8.812], [0.777, 1.049, 6.778], [6.346, 7.926, 12.115], [5.702, 6.305, 5.768], [2.998, 10.299, 12.498], [4.888, 6.401, 10.139], [7.134, 6.383, 6.64], [10.188, 7.926, 15.366], [3.78, 4.45, 5.513], [2.109, 9.531, 5.653], [1.842, 8.138, 6.494], [5.511, 2.351, 8.167], [7.622, 8.308, 13.108], [2.535, 3.349, 7.467], [4.111, 5.93, 6.164], [8.102, 3.724, 10.644], [6.579, 3.515, 7.944], [10.293, 7.67, 13.744], [0.611, 1.092, 10.16], [4.416, 4.365, 11.738], [9.032, 7.43, 12.75], [8.364, 8.625, 10.123], [4.159, 5.885, 7.788], [8.142, 3.76, 7.666], [2.794, 3.078, 9.036], [1.386, 0.641, 12.448], [2.824, 4.766, 11.588], [8.977, 4.338, 13.286], [8.94, 2.442, 7.066], [2.239, 0.499, 6.351], [9.228, 8.556, 7.008], [8.087, 7.658, 6.239], [5.133, 6.892, 8.631], [8.111, 5.044, 6.641], [3.501, 2.99, 6.202], [4.367, 2.756, 9.236], [4.866, 2.257, 6.692], [1.055, 10.229, 10.95], [2.849, 6.98, 5.845], [6.885, 4.755, 10.89], [3.508, 9.333, 8.526], [3.264, 0.193, 7.632], [6.653, 6.576, 8.183], [2.259, 8.384, 8.063], [6.957, 7.895, 10.598], [2.668, 6.315, 12.056], [2.069, 3.89, 12.694], [4.24, 10.106, 11.479], [0.204, 7.961, 6.551], [2.421, 4.315, 10.059], [7.537, 2.224, 10.777], [5.78, 6.469, 12.549], [4.978, 8.793, 12.136], [0.478, 10.338, 13.601], [8.663, 4.085, 9.177], [6.812, 0.868, 10.344], [3.623, 9.731, 10.05], [9.259, 3.929, 11.741], [5.513, 5.434, 11.298], [1.867, 1.819, 9.42], [8.583, 5.916, 13.077], [9.102, 10.183, 6.756], [2.8, 1.732, 5.42], [9.939, 0.973, 8.985], [10.266, 8.103, 23.153], [3.218, 7.973, 17.778], [8.013, 7.933, 18.832], [6.766, 2.855, 23.156], [1.585, 8.071, 19.601], [1.519, 4.148, 23.528], [3.266, 1.38, 21.766], [5.105, 8.098, 19.411], [10.264, 9.354, 21.57], [3.266, 2.854, 23.154], [4.995, 1.344, 18.14], [10.117, 8.96, 19.445], [10.067, 1.37, 15.308], [8.576, 6.219, 17.737], [8.516, 1.709, 23.58], [3.266, 6.631, 21.768], [6.767, 6.63, 21.768], [8.514, 9.398, 23.528], [8.516, 5.518, 22.055], [4.342, 6.719, 15.685], [10.267, 6.632, 21.764], [1.515, 1.707, 23.578], [1.235, 1.083, 18.256], [6.094, 7.872, 16.718], [5.018, 0.132, 19.914], [10.485, 3.951, 19.359], [3.266, 8.104, 23.155], [5.016, 1.708, 23.579], [1.509, 0.067, 19.992], [6.613, 5.557, 17.998], [10.265, 1.381, 21.767], [0.476, 1.849, 11.615], [7.162, 2.153, 15.77], [5.017, 6.958, 23.58], [4.851, 6.708, 17.935], [6.765, 9.353, 21.571], [10.265, 4.105, 21.573], [3.196, 0.313, 18.033], [6.77, 9.38, 19.393], [10.311, 3.217, 16.135], [6.767, 8.103, 23.155], [3.216, 5.354, 17.918], [8.521, 10.31, 19.965], [5.012, 4.149, 23.528], [8.512, 4.15, 23.53], [1.5, 5.311, 19.89], [6.766, 1.381, 21.768], [1.732, 2.768, 19.455], [8.518, 6.957, 23.58], [5.016, 0.268, 22.055], [2.952, 3.462, 14.857], [10.075, 2.381, 18.144], [3.266, 4.104, 21.57], [3.231, 4.101, 19.5], [6.558, 4.161, 19.44], [1.515, 0.268, 22.052], [4.863, 2.862, 19.489], [5.016, 5.518, 22.055], [5.015, 9.398, 23.528], [8.514, 0.269, 22.055], [6.766, 4.103, 21.572], [4.957, 5.379, 19.915], [3.26, 9.244, 19.408], [1.514, 9.398, 23.526], [6.826, 2.746, 17.982], [8.568, 4.843, 19.646], [3.266, 9.352, 21.57], [10.266, 2.854, 23.156], [1.592, 6.737, 17.987], [1.515, 5.518, 22.055], [1.515, 6.958, 23.58], [6.411, 10.479, 17.685], [2.059, 1.71, 13.587], [0.181, 4.898, 17.526], [2.349, 3.009, 13.682], [2.988, 2.766, 16.04], [3.13, 7.664, 13.727], [8.399, 4.005, 16.674], [5.186, 8.731, 14.696], [10.144, 4.165, 14.394], [9.7, 9.533, 15.386], [10.181, 7.09, 18.576], [1.748, 2.45, 16.625], [0.091, 10.013, 17.892], [10.303, 0.158, 14.737], [7.419, 2.198, 14.354], [4.131, 2.457, 16.696], [7.303, 0.999, 13.792], [5.225, 7.76, 15.649], [7.464, 3.018, 16.793], [7.167, 9.906, 15.432], [1.089, 7.506, 16.047]]}, "structure_after_r2SCAN": {"cell_angstrom": [10.5, 10.5, 29.0], "elements": "O O Si O O O O O O O Si O O O Si Si O O Si Si O O Si Si O O Si O Si Si O Si Si Si Si Si O Si Si O Si O Si O O O O O Si O O O O O O Si O O O O O O O Si O O Si O O O O O Hf O O Hf O O O O O Hf Hf Hf O Hf O O O O Hf O O O Hf O O Hf Hf O O O O O O O Hf O O O Hf Hf Hf O O O O O O O O Hf O O O Hf Hf Hf O Hf O Hf O O Hf O O O O Hf Hf Hf O O O O B B Pm O O O O O O O B B O O B B Pm O", "tags": "01011101001011010000100101111100011100000000010100001111011111011111100021121221221111222221221111221121121221112112212122112112122221121122122111111111111111111111", "positions_angstrom": [[8.918, 8.432, 8.599], [8.774, 7.38, 15.818], [9.775, 1.052, 7.365], [7.892, 10.199, 10.373], [9.389, 8.052, 11.175], [5.475, 0.628, 11.288], [4.837, 8.443, 8.197], [7.702, 3.586, 13.692], [6.283, 1.078, 8.812], [0.777, 1.049, 6.778], [6.318, 7.921, 12.044], [5.702, 6.305, 5.768], [3.001, 10.24, 12.512], [4.872, 6.419, 10.14], [7.134, 6.383, 6.64], [10.045, 8.186, 15.228], [3.78, 4.45, 5.513], [2.109, 9.531, 5.653], [1.842, 8.138, 6.494], [5.511, 2.351, 8.167], [7.556, 8.419, 13.036], [2.535, 3.349, 7.467], [4.111, 5.93, 6.164], [8.061, 3.74, 10.619], [6.579, 3.515, 7.944], [10.239, 7.863, 13.638], [0.576, 1.124, 10.166], [4.293, 4.448, 11.762], [8.982, 7.572, 12.667], [8.336, 8.666, 10.083], [4.159, 5.885, 7.788], [8.142, 3.76, 7.666], [2.794, 3.078, 9.036], [1.38, 0.71, 12.409], [2.731, 4.922, 11.48], [8.949, 4.504, 13.16], [8.94, 2.442, 7.066], [2.239, 0.499, 6.351], [9.228, 8.556, 7.008], [8.087, 7.658, 6.239], [5.133, 6.892, 8.631], [8.111, 5.044, 6.641], [3.501, 2.99, 6.202], [4.367, 2.756, 9.236], [4.866, 2.257, 6.692], [1.108, 10.282, 10.952], [2.849, 6.98, 5.845], [6.795, 4.704, 10.863], [3.508, 9.333, 8.526], [3.264, 0.193, 7.632], [6.653, 6.576, 8.183], [2.259, 8.384, 8.063], [6.952, 7.898, 10.543], [2.591, 6.469, 11.935], [1.86, 4.033, 12.494], [4.234, 10.109, 11.46], [0.204, 7.961, 6.551], [2.43, 4.398, 9.95], [7.537, 2.233, 10.783], [5.813, 6.467, 12.528], [4.917, 8.73, 12.026], [0.565, 10.466, 13.658], [8.663, 4.085, 9.177], [6.797, 0.89, 10.35], [3.604, 9.786, 10.033], [9.251, 4.028, 11.656], [5.458, 5.435, 11.304], [1.854, 1.857, 9.475], [8.535, 6.06, 12.942], [9.102, 10.183, 6.756], [2.8, 1.732, 5.42], [9.939, 0.973, 8.985], [10.119, 8.381, 22.894], [3.075, 8.229, 17.562], [7.851, 8.192, 18.581], [6.618, 3.134, 22.897], [1.441, 8.349, 19.382], [1.371, 4.427, 23.269], [3.118, 1.658, 21.507], [4.968, 8.366, 19.156], [10.117, 9.633, 21.311], [3.118, 3.132, 22.895], [4.869, 1.605, 17.895], [9.976, 9.235, 19.198], [9.975, 1.598, 15.138], [8.432, 6.46, 17.532], [8.369, 1.988, 23.321], [3.118, 6.909, 21.509], [6.62, 6.908, 21.509], [8.367, 9.677, 23.269], [8.369, 5.796, 21.796], [4.14, 7.092, 15.387], [10.119, 6.911, 21.505], [1.367, 1.986, 23.319], [1.118, 1.341, 18.016], [5.955, 8.112, 16.46], [4.886, 0.409, 19.658], [10.347, 4.199, 19.136], [3.119, 8.382, 22.896], [4.868, 1.986, 23.32], [1.362, 0.341, 19.74], [6.46, 5.797, 17.741], [10.118, 1.66, 21.508], [0.317, 1.834, 11.618], [7.058, 2.282, 15.588], [4.869, 7.236, 23.321], [4.709, 6.98, 17.674], [6.618, 9.632, 21.312], [10.118, 4.383, 21.314], [3.066, 0.575, 17.779], [6.633, 9.645, 19.129], [10.191, 3.461, 15.955], [6.62, 8.381, 22.896], [3.076, 5.616, 17.653], [8.376, 10.59, 19.708], [4.864, 4.427, 23.27], [8.365, 4.428, 23.271], [1.366, 5.576, 19.644], [6.619, 1.659, 21.509], [1.602, 3.034, 19.214], [8.371, 7.236, 23.321], [4.868, 0.546, 21.796], [2.823, 3.693, 14.627], [9.943, 2.619, 17.956], [3.118, 4.382, 21.311], [3.097, 4.363, 19.234], [6.404, 4.422, 19.186], [1.367, 0.546, 21.794], [4.717, 3.126, 19.249], [4.868, 5.796, 21.797], [4.868, 9.676, 23.269], [8.367, 0.547, 21.796], [6.618, 4.381, 21.313], [4.803, 5.65, 19.658], [3.125, 9.507, 19.152], [1.366, 9.677, 23.267], [6.689, 2.964, 17.773], [8.416, 5.104, 19.406], [3.118, 9.631, 21.312], [10.118, 3.132, 22.897], [1.442, 6.994, 17.794], [1.368, 5.797, 21.797], [1.367, 7.236, 23.321], [6.265, 10.716, 17.412], [2.193, 1.848, 13.338], [0.022, 5.152, 17.323], [2.276, 3.183, 13.458], [2.863, 3.053, 15.834], [2.987, 7.946, 13.506], [8.257, 4.19, 16.451], [5.023, 9.158, 14.55], [10.134, 4.409, 14.245], [9.472, 9.768, 15.206], [10.025, 7.35, 18.378], [1.631, 2.731, 16.419], [-0.032, 10.268, 17.642], [10.206, 0.363, 14.64], [7.376, 2.347, 14.182], [4.001, 2.79, 16.516], [7.284, 1.159, 13.602], [5.047, 8.116, 15.416], [7.343, 3.192, 16.584], [7.021, 10.146, 15.243], [0.939, 7.819, 15.928]]}, "notes_on_the_results": {"known_limit": "Where our DFT code holds a lanthanide's 4f shell in the core, it uses pslibrary's PAW files with an added f projector. That projector was set by agreement with VASP, so a repeat in VASP isn't wholly independent. "}, "run_times": ["melt and quench of 2 cells with the learned potential PET-MAD, 64 runs (164 atoms): 3,337 to 7,454 s each on 4 vCPUs (AMD EPYC).", "r²SCAN relaxation in our DFT code, 128 runs (164 atoms): 127 to 736 s each on 16 vCPUs (AMD EPYC, Intel Xeon).", "HSE06 single point in our DFT code, 4 runs (164 atoms): 388 to 731 s each on 16 vCPUs (AMD EPYC, Intel Xeon)."]}